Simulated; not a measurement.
{"formula": "Nb6MnGa2", "space_group": "P-62m", "property": "magnetic moments under pressure", "method": {"name": "r²SCAN, from cells of slightly less and more volume with the shape and atoms relaxed, at 0 K", "program": "dft", "known_error": "In our tests of r²SCAN on three strongly magnetic metals, the net moment's fall with pressure was within 12% of the measured one in two of them, but three times too small in YFe₂, and in 29 crystals whose d ln m/d ln V was 1 or more, another meta-GGA found no magnetic order in half, and typically differed by a factor of two in the rest."}, "notes": ["The remaining notes are on the crystal's structure and ground state.", "r²SCAN can give a metal moments that are too large, or that the real one lacks, and can choose the wrong order."], "structure": {"cell": {"a": 7.235, "c": 3.327}, "sites": [["Nb", "3f", 0.4134, 0, 0], ["Nb", "3g", 0.7444, 0, 0.5], ["Mn", "1a", 0, 0, 0], ["Ga", "2d", "1/3", "2/3", 0.5]], "relaxed_in": "r²SCAN", "starting_structure": "a calculated one from the Alexandria database"}, "values": {"log_moment_slope_with_log_volume": 11.9, "hydrostatic_bulk_modulus_GPa": 165}, "ground_state": {"method": "r²SCAN", "program": "dft", "energy_above_hull_meV_per_atom": 68, "magnetic_order": "ferromagnetic"}, "notes_on_the_results": {"notes": ["With 2% less and more volume (steps of 0.02 in ln V), and the shape and atoms relaxed, in the same magnetic order, the pressure changes by +3.43 and −3.18 GPa, which is a bulk modulus of 165 GPa. Each 1% of volume changes a by 0.28% and c by 0.45%.", "The integral of the spin density's size, which is 0.26 μB per atom, changes by −26.51% when squeezed and by +21.03% when stretched, so d ln m/d ln V is 11.89. The net moment changes by −0.151 and +0.104 μB per formula unit."]}, "run_times": {"this_property": ["r²SCAN relaxation in a fixed cell, 6 runs (9 atoms, 735 k-points, spin-polarised): from 22 s (1 step) to 57 s (3 steps) on 16 vCPUs (Intel Xeon), summing to 4.2 min."]}}